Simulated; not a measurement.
{"material": "amorphous Zr₀.₇Nb₀.₃O₂.₁₅ on SiGe₃", "family": "amorphous insulators on silicon, germanium and other cubic channels", "design": {"channel": "SiGe3", "host": "Zr", "guest": "Nb", "share": 0.3, "nitrogen": 0}, "what": "one cell of amorphous Zr₀.₇Nb₀.₃O₂.₁₅", "formula": "Nb10Zr23O71", "method": "Quenched from the melt with the learned potential PET-MAD, which also gave the vibrations, and relaxed with its cell in r²SCAN (our DFT code). The gap with vibrations is from one snapshot, so its difference from the gap at rest is noisy. A gap is at Γ. It passes over one filled level for every 20 anions, and up to as many empty ones that are spread over fewer than ten atoms. The optical permittivity is from r²SCAN in VASP.", "check_against_measurements": {"summary": "This method failed its check, against internal photoemission from one group on 12 channels and photoemission from seven groups on silicon. Between channels, a change in the insulator's conduction edge over the channel's valence edge was 0.68 eV off (root mean square), where 0.5 was allowed and predicting no change gives 0.70. A change of insulator was 0.69 eV off for electrons, against 0.64, and 0.87 for holes, against 0.92. Without silica, both were about twice as far off as predicting no change. Against internal photoemission, the conduction edges of insulators other than silica lay 0.5 eV too low on silicon, on average, and 0.5 eV too high on germanium. Barriers for holes were 0.7 eV too high on average, and Al₂O₃'s and HfO₂'s on silicon 0.9 to 2.3 eV too high. Nine of the alloy channels weren't compared, SiGe among them. The channel's gap, which the barrier for electrons subtracts, is unchecked, as are the density, the permittivity and the bonds.", "properties": {}}, "caveats": ["By our own rule, a cell is partly crystallised if its cations' strongest Bragg peak is over half a perfect crystal's. Glassy ones have 0.15 to 0.4 of it, and some lie between.", "The hybrid's gaps of these glasses can miss those of real films by about 2 eV either way. Silica's is 9.9 eV against a measured 8.9 (Afanas'ev and Stesmans, 2000)."], "quench_ps": 14.4, "partly_crystallised": false, "density_g_cm3": 4.603, "optical_permittivity_zz": 4.258, "gap_ev": {"r2scan": 3.972, "hse06": 5.043, "dielectric_dependent_pbe0": 5.672, "dielectric_dependent_pbe0_with_vibrations": 5.379}, "cations": {"Nb": {"anions_around": 5.7, "median_bond_angstrom": 1.966}, "Zr": {"anions_around": 6.304, "median_bond_angstrom": 2.117}}, "largest_force_left_ev_angstrom": 0.05, "structure_from_learned_potential": {"lattice_angstrom": [[11.458, 0.0, 0.0], [0.0, 11.458, 0.0], [0.0, 0.0, 11.458]], "sites_fractional": [["O", 0.3884, 0.1222, 0.6881], ["O", 0.8146, 0.6844, 0.2882], ["O", 0.978, 0.7414, 0.4403], ["O", 0.5211, 0.7782, 0.8216], ["O", 0.5918, 0.5317, 0.2194], ["O", 0.0682, 0.3535, 0.7819], ["O", 0.1584, 0.2091, 0.628], ["O", 0.5438, 0.1692, 0.85], ["Zr", 0.7415, 0.5212, 0.308], ["O", 0.2268, 0.3161, 0.0875], ["Zr", 0.642, 0.8147, 0.9512], ["O", 0.6139, 0.9799, 0.9725], ["O", 0.9538, 0.3159, 0.1931], ["Zr", 0.5223, 0.5767, 0.0683], ["Zr", 0.6201, 0.7766, 0.6687], ["O", 0.4075, 0.4943, 0.6976], ["Nb", 0.3654, 0.766, 0.9166], ["O", 0.3662, 0.6139, 0.1833], ["O", 0.9366, 0.9503, 0.4606], ["O", 0.1249, 0.4733, 0.9656], ["Nb", 0.5835, 0.1411, 0.6681], ["Zr", 0.5272, 0.9052, 0.4451], ["Zr", 0.8212, 0.835, 0.3874], ["O", 0.0892, 0.3766, 0.4401], ["O", 0.1529, 0.6034, 0.7477], ["O", 0.8923, 0.9111, 0.2379], ["Zr", 0.2575, 0.4125, 0.405], ["O", 0.6823, 0.6471, 0.0191], ["O", 0.4372, 0.8027, 0.3353], ["O", 0.6673, 0.9771, 0.355], ["Nb", 0.8771, 0.981, 0.0804], ["O", 0.8174, 0.4865, 0.1423], ["O", 0.411, 0.1414, 0.0596], ["O", 0.027, 0.8966, 0.9812], ["O", 0.3339, 0.6141, 0.9594], ["O", 0.8809, 0.4791, 0.9354], ["Nb", 0.954, 0.3017, 0.3516], ["O", 0.8527, 0.0166, 0.9075], ["O", 0.4572, 0.7891, 0.5802], ["Nb", 0.86, 0.3527, 0.0429], ["O", 0.7242, 0.1267, 0.7409], ["O", 0.3465, 0.3413, 0.2819], ["O", 0.5855, 0.2273, 0.2439], ["Zr", 0.2822, 0.6202, 0.6412], ["Zr", 0.2356, 0.1006, 0.5002], ["Nb", 0.0634, 0.3428, 0.6142], ["Nb", 0.075, 0.8569, 0.5393], ["O", 0.3898, 0.0064, 0.4835], ["O", 0.7757, 0.3346, 0.3804], ["O", 0.817, 0.8222, 0.0221], ["Zr", 0.3792, 0.1221, 0.8913], ["O", 0.7178, 0.3911, 0.7042], ["Zr", 0.3686, 0.9258, 0.6736], ["Zr", 0.4426, 0.2769, 0.1577], ["O", 0.3714, 0.9525, 0.8499], ["O", 0.7656, 0.089, 0.1075], ["O", 0.1818, 0.9798, 0.2068], ["O", 0.2936, 0.2772, 0.8386], ["O", 0.5581, 0.9713, 0.6451], ["O", 0.7157, 0.5403, 0.4784], ["O", 0.6324, 0.1671, 0.5122], ["O", 0.6851, 0.8091, 0.5044], ["Zr", 0.915, 0.856, 0.8392], ["Nb", 0.3224, 0.6875, 0.3196], ["O", 0.7215, 0.2868, 0.9988], ["O", 0.3254, 0.2629, 0.493], ["O", 0.9243, 0.2832, 0.5455], ["O", 0.4234, 0.4252, 0.0668], ["O", 0.2034, 0.9694, 0.6273], ["Nb", 0.1571, 0.9724, 0.0511], ["Zr", 0.3399, 0.3104, 0.6681], ["O", 0.1937, 0.1029, 0.9559], ["O", 0.5167, 0.3081, 0.6702], ["O", 0.1754, 0.7399, 0.301], ["O", 0.9272, 0.4844, 0.3587], ["O", 0.9532, 0.4878, 0.6473], ["O", 0.0017, 0.6559, 0.1374], ["Zr", 0.0277, 0.0271, 0.3103], ["O", 0.9686, 0.2562, 0.9695], ["O", 0.8794, 0.1448, 0.333], ["Zr", 0.8062, 0.4258, 0.5635], ["O", 0.2176, 0.4371, 0.5997], ["Zr", 0.2486, 0.488, 0.0948], ["O", 0.0096, 0.069, 0.1235], ["O", 0.1709, 0.5118, 0.2632], ["O", 0.2571, 0.8444, 0.0152], ["O", 0.5647, 0.4872, 0.9011], ["O", 0.9407, 0.6832, 0.878], ["Zr", 0.0223, 0.6264, 0.3018], ["Zr", 0.7006, 0.1206, 0.9249], ["Zr", 0.1405, 0.2845, 0.9413], ["Zr", 0.8594, 0.6361, 0.0395], ["O", 0.745, 0.8223, 0.7912], ["Nb", 0.5722, 0.4651, 0.7469], ["O", 0.1874, 0.7394, 0.545], ["O", 0.098, 0.1737, 0.3778], ["O", 0.9953, 0.8612, 0.685], ["O", 0.3111, 0.7607, 0.7542], ["O", 0.3296, 0.5757, 0.4473], ["Zr", 0.0214, 0.5296, 0.8192], ["O", 0.6259, 0.6064, 0.6869], ["Zr", 0.6992, 0.1575, 0.3486], ["O", 0.4903, 0.7602, 0.0371], ["O", 0.1506, 0.9577, 0.4229]]}, "structure_after_r2scan": {"lattice_angstrom": [[11.487, 0.205, -0.058], [0.205, 11.407, 0.069], [-0.058, 0.069, 11.465]], "sites_fractional": [["O", 0.3997, 0.1175, 0.6943], ["O", 0.8145, 0.6847, 0.2911], ["O", 0.9762, 0.7385, 0.4446], ["O", 0.5199, 0.7788, 0.8172], ["O", 0.5951, 0.5458, 0.2193], ["O", 0.0867, 0.3591, 0.7838], ["O", 0.158, 0.2074, 0.6335], ["O", 0.5475, 0.1997, 0.8447], ["Zr", 0.7432, 0.5223, 0.3095], ["O", 0.2439, 0.3208, 0.0924], ["Zr", 0.6353, 0.8238, 0.9448], ["O", 0.585, 0.9938, 0.9419], ["O", 0.9624, 0.315, 0.1949], ["Zr", 0.5232, 0.584, 0.0668], ["Zr", 0.6196, 0.7666, 0.6662], ["O", 0.4008, 0.4875, 0.7115], ["Nb", 0.3609, 0.7703, 0.9146], ["O", 0.3649, 0.6212, 0.1885], ["O", 0.9331, 0.9497, 0.4575], ["O", 0.1336, 0.4785, 0.9678], ["Nb", 0.5801, 0.14, 0.6618], ["Zr", 0.5257, 0.9066, 0.4459], ["Zr", 0.8168, 0.8352, 0.3883], ["O", 0.0905, 0.3737, 0.4432], ["O", 0.1464, 0.609, 0.74], ["O", 0.8932, 0.9056, 0.2371], ["Zr", 0.2589, 0.4131, 0.4077], ["O", 0.6784, 0.652, 0.0088], ["O", 0.4296, 0.8063, 0.3398], ["O", 0.6679, 0.9759, 0.3557], ["Nb", 0.8714, 0.9733, 0.0796], ["O", 0.8164, 0.4862, 0.1403], ["O", 0.4237, 0.14, 0.0662], ["O", 0.0194, 0.9011, 0.9764], ["O", 0.3372, 0.6173, 0.9636], ["O", 0.8872, 0.4802, 0.9358], ["Nb", 0.9557, 0.3034, 0.3537], ["O", 0.8414, 0.0148, 0.9055], ["O", 0.458, 0.7878, 0.5786], ["Nb", 0.8726, 0.352, 0.0442], ["O", 0.7184, 0.1155, 0.738], ["O", 0.3586, 0.3466, 0.2912], ["O", 0.5928, 0.2354, 0.2415], ["Zr", 0.2819, 0.6177, 0.6422], ["Zr", 0.2284, 0.1001, 0.4989], ["Nb", 0.0651, 0.3456, 0.6159], ["Nb", 0.0717, 0.8552, 0.5369], ["O", 0.3853, 0.0091, 0.4827], ["O", 0.7781, 0.3369, 0.3832], ["O", 0.8095, 0.8219, 0.0208], ["Zr", 0.4038, 0.1122, 0.9001], ["O", 0.7136, 0.3763, 0.7085], ["Zr", 0.3701, 0.9249, 0.673], ["Zr", 0.4432, 0.2809, 0.1601], ["O", 0.3667, 0.9489, 0.8502], ["O", 0.7454, 0.0693, 0.1025], ["O", 0.1788, 0.9803, 0.2052], ["O", 0.3084, 0.2688, 0.8449], ["O", 0.5588, 0.9666, 0.6344], ["O", 0.7181, 0.5407, 0.4808], ["O", 0.6334, 0.1664, 0.5089], ["O", 0.6838, 0.8022, 0.5031], ["Zr", 0.9113, 0.8569, 0.8343], ["Nb", 0.3189, 0.6914, 0.3256], ["O", 0.7401, 0.2803, 0.0015], ["O", 0.3184, 0.2572, 0.4965], ["O", 0.9283, 0.2821, 0.5475], ["O", 0.4292, 0.4329, 0.074], ["O", 0.205, 0.9695, 0.6263], ["Nb", 0.1497, 0.9761, 0.0501], ["Zr", 0.3386, 0.3065, 0.6724], ["O", 0.2047, 0.1036, 0.9646], ["O", 0.5122, 0.309, 0.6512], ["O", 0.169, 0.7403, 0.2995], ["O", 0.9294, 0.4832, 0.355], ["O", 0.9463, 0.4817, 0.6555], ["O", 0.9964, 0.6548, 0.136], ["Zr", 0.0228, 0.025, 0.3071], ["O", 0.988, 0.2611, 0.972], ["O", 0.8784, 0.146, 0.3289], ["Zr", 0.801, 0.4191, 0.5704], ["O", 0.2176, 0.4378, 0.5994], ["Zr", 0.2538, 0.4959, 0.0992], ["O", 0.9994, 0.0672, 0.1207], ["O", 0.1713, 0.511, 0.2662], ["O", 0.2461, 0.8434, 0.0091], ["O", 0.5672, 0.4829, 0.9063], ["O", 0.9404, 0.6854, 0.8794], ["Zr", 0.0206, 0.6281, 0.3009], ["Zr", 0.696, 0.1259, 0.9203], ["Zr", 0.1591, 0.2877, 0.9442], ["Zr", 0.8546, 0.6346, 0.0368], ["O", 0.7419, 0.8189, 0.788], ["Nb", 0.5679, 0.4546, 0.7531], ["O", 0.1907, 0.739, 0.5389], ["O", 0.0933, 0.1716, 0.3757], ["O", 0.996, 0.8636, 0.6838], ["O", 0.3106, 0.7589, 0.7522], ["O", 0.3327, 0.5732, 0.4504], ["Zr", 0.0265, 0.5316, 0.8227], ["O", 0.6176, 0.5944, 0.6891], ["Zr", 0.7014, 0.1571, 0.3484], ["O", 0.4881, 0.7706, 0.0337], ["O", 0.1463, 0.9549, 0.423]]}, "run_times": ["r²SCAN and HSE06 on the channel's crystal in our DFT code (8 atoms): 227 s on 16 vCPUs (AMD EPYC).", "melt, quench and vibrations of the glass with PET-MAD, 6 runs (104 atoms): 1,535 to 2,185 s each on 4 vCPUs (AMD EPYC).", "r²SCAN relaxation of the glass in our DFT code, 6 runs (104 atoms): 171 to 678 s each on 16 vCPUs (AMD EPYC, Intel Xeon).", "levels of the glass in our DFT code, once with HSE06 and twice with dielectric-dependent PBE0, 6 runs (104 atoms): 225 to 460 s each on 16 vCPUs (AMD EPYC, Intel Xeon).", "melt and quench of the insulator on the channel with PET-MAD, 10 runs (230 atoms): 650 to 1,394 s each on 16 vCPUs (AMD EPYC, Intel Xeon).", "r²SCAN relaxation of the stack in our DFT code, 10 runs (230 atoms): 234 to 613 s each on 16 vCPUs (AMD EPYC, Intel Xeon)."]}